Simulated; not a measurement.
{"formula": "VMo2O6", "space_group": "P4_2/mnm", "property": "surface energy and work function", "of": {"face": "(0 0 1)", "termination": "half a plane of VO2, with Mo at 1.29 Å beneath it as cut"}, "method": {"name": "r²SCAN on a slab", "program": "dft", "known_error": "In our r²SCAN tests on four faces of Fe and Ni, work functions were 0.25 to 1.0 eV too low, and Fe's mean surface energy matched measurement; other magnets' are untested."}, "notes": ["The slab was started in the crystal's magnetic order, and no other was tried at the face.", "The surface stress is rough: in our test on one face of a metal, it went from 0.8 to 1.9 N/m with the mesh and the thickness.", "The moments are sizes, for each element's outermost atoms, however deep those lie. Each is within a sphere whose radius is about 0.4 of its atom's shortest bond, so a change in that bond at the face changes the value by that alone.", "The cut leaves half of one plane on each side, and a face that ends in a whole plane can have very different values.", "The cut breaks 8.9 Mo–O (1.97 Å), 8.9 V–O (1.99 Å) and 4.5 Mo–Mo (2.58 Å) bonds per nm², for the two new faces together.", "In r²SCAN+U (U = 1 eV on V and 2.7 eV on Mo) the crystal is a metal. Here it's relaxed and cut without the U, which our slabs keep only for closed shells, or for magnets with a clear gap. The slab's d or f electrons may still have settled in other orbitals than the crystal's, which isn't checked directly.", "The slab's atoms weren't shaken in DFT, so any distortion that orders the orbitals at the face may have been missed. In our tests with a U on six faces whose ions have a choice of orbitals, shaking lowered two surface energies, by 12 and 23%.", "The slab is bare and stoichiometric. A learned potential (PET-OMat) chose its cut and starting positions, from which r²SCAN relaxed it. A reconstruction may have been missed, and no other thickness was tried.", "The remaining notes are on the crystal's structure and ground state.", "Without a U, r²SCAN can turn an insulating oxide or halide with moments into a metal.", "r²SCAN can give a metal moments that are too large, or that the real one lacks, and can choose the wrong order."], "values": {"surface_energy_J_per_m2": 1.59, "work_function_eV": 4.26, "tensile_surface_stress_averaged_over_directions_N_per_m": -0.3, "outer_atoms_move_out_from_slab_middle_A": {"V": -0.3, "O": 0.04}, "moment_within_spheres_of_topmost_atoms_μB": {"V": 1.12}, "their_moment_within_spheres_in_the_crystal_μB": {"V": 1.14}}, "structure": {"cell": {"a": 4.738, "c": 8.512}, "sites": [["V", "2a", 0, 0, 0], ["Mo", "4e", 0, 0, 0.3487], ["O", "4f", 0.278, 0.278, 0], ["O", "8j", 0.2943, 0.2943, 0.3306]], "relaxed_in": "r²SCAN", "starting_structure": "a calculated one from the Alexandria database", "slab": {"atoms": 72, "thickness_A": 17.0, "surface_cell": {"a": 4.74, "b": 9.48, "gamma": 90.0}}}, "ground_state": {"method": "r²SCAN", "program": "dft", "energy_above_hull_meV_per_atom": 29, "magnetic_order": "antiferromagnetic"}, "notes_on_the_results": {"notes": ["Another cut of this face gives 1.6 J/m², as the mean of its two sides."]}, "run_times": {"this_property": ["The learned potential PET-OMat, first guess at the structure, which DFT may not use (18 atoms): 8 s on 4 vCPUs (Intel Xeon).", "The learned potential PET-OMat, screening and relaxations of candidate slabs, 4 runs: from 81 s (at most 96 atoms, 1 face) to 4.8 min (at most 96 atoms, 8 faces) on 16 vCPUs (AMD EPYC), summing to 13 min.", "r²SCAN relaxation in a fixed cell, 4 runs (spin-polarised, cell with vacuum): from 2.1 min (36 atoms, 64 k-points, 9 steps) to 13 min (54 atoms, 40 k-points, 24 steps) on 16 vCPUs (AMD EPYC), summing to 23 min.", "r²SCAN single point, 8 runs (spin-polarised): from 40 s (18 atoms, 1,152 k-points) to 3.8 min (54 atoms, 84 k-points, cell with vacuum) on 16 vCPUs (AMD EPYC), summing to 16 min.", "Together these used 14 vCPU-hours.", "These runs were for 4 cuts of its faces together."]}}